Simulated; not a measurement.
{"formula": "SnNb2O6", "space_group": "C2/c", "property": "Bader charges", "method": {"name": "r²SCAN, with Bader's analysis of the density", "program": "our DFT code", "known_error": "In our tests on over 100 crystals, our DFT code's and VASP's mean charges of an element differed by 0.01 e in the median, and by about 0.3 e at most, in perchlorates, where our DFT code's match a calculation with all the electrons."}, "notes": ["Sites are numbered by element in the order of the structure's list, and are given only where an element's atoms differ by 0.05 e or more.", "A Bader charge is not an oxidation state: in a salt it's usually smaller, and in an alloy it also counts how the atoms share the space.", "Our own script averages the atoms' charges, and gives any maximum of the density on a bond between two like atoms of a non-metal or metalloid to those atoms.", "The values leave out spin–orbit coupling.", "The remaining notes are on the crystal's structure and ground state.", "The gap in r²SCAN is typically 20 to 30% too narrow, by our tests."], "structure": {"cell": {"a": 17.168, "b": 4.892, "c": 5.586, "beta": 91.39}, "sites": [["Sn", "4e", 0, 0.2273, 0.25], ["Nb", "8f", 0.1699, 0.2407, 0.6749], ["O", "8f", 0.0729, 0.0804, 0.5929], ["O", "8f", 0.1435, 0.4602, 0.9269], ["O", "8f", 0.2191, 0.0609, 0.3508]], "relaxed_in": "r²SCAN", "starting_structure": "a measured one from the Crystallography Open Database"}, "values": {"mean_charges_e": {"Sn": 1.52, "Nb": 2.87, "O": -1.21}, "charges_of_unlike_sites_e": {"O1": -1.23, "O2": -1.15, "O3": -1.25}, "mean_basin_volumes_Å3": {"Sn": 20.4, "Nb": 9.2, "O": 13.1}}, "ground_state": {"method": "r²SCAN", "program": "our DFT code", "energy_above_hull_meV_per_atom": 0, "magnetic_order": "none"}, "run_times": {"this_property": ["Our DFT code, r²SCAN single point with Bader charges (18 atoms, 196 k-points): 24 s on 16 vCPUs (Intel Xeon)."]}}